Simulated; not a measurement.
{"formula": "Y8RhCu2", "space_group": "C2/m", "property": "plasma frequency and Fermi velocity", "method": {"name": "r²SCAN", "program": "The DFT code and BoltzTraP2 26.3.1", "known_error": "In our tests on 28 metals, its plasma frequencies missed the measured ones by 13% in the median and were mostly too high, most of all in the magnets Fe and FeSn, at 1.7 and 2.6 times the measured."}, "notes": ["BoltzTraP2 interpolated the bands from 1662 irreducible k-points. The sums over the Fermi surface are at 300 K, without spin–orbit coupling. The plasma frequency is Drude's, unscreened. All electrons are taken to have one mean free path λ, which isn't calculated. Correlations that make electrons heavier are left out.", "These are the figures of the magnetic order that is given, and can change much with that order."], "caution": "The crystal's structure or ground state is in some doubt; see the notes after the results.", "structure": {"cell": {"a": 17.381, "b": 5.133, "c": 6.675, "beta": 107.05}, "sites": [["Y", "4i", 0.0896, 0, 0.4392], ["Y", "4i", 0.168, 0, 0.9777], ["Y", "4i", 0.3017, 0, 0.6723], ["Y", "4i", 0.4657, 0, 0.2063], ["Rh", "2a", 0, 0, 0], ["Cu", "4i", 0.3155, 0, 0.275]], "relaxed_in": "r²SCAN", "starting_structure": "a calculated one from the Alexandria database"}, "values": {"plasma_frequency_eV": 1.87, "rms_fermi_velocity_1e5_m_per_s": 2.25, "resistivity_times_mean_free_path_1e-16_ohm_m2": 33.6, "lowest_plasma_frequency_eV": 1.7, "highest_plasma_frequency_eV": 2.04, "resistivity_times_mean_free_path_along_best_axis_1e-16_ohm_m2": 27.7, "resistivity_times_mean_free_path_along_worst_axis_1e-16_ohm_m2": 40.5, "spin_polarisation_of_current_percent": 14}, "ground_state": {"method": "r²SCAN", "program": "dft", "energy_above_hull_meV_per_atom": 42, "magnetic_order": "ferromagnetic", "kind_of_order_is_decided_in_this_method": false}, "notes_on_the_results": {"notes": ["The plasma frequency is 2.04 eV along b, 1.85 at 18° from c and 1.70 at 18° from the normal to the bc plane, with a root mean square of 1.87.", "The resistivity times λ is 27.7 × 10⁻¹⁶ Ω m² along b, 35.0 at 22° from c and 40.5 at 16° from [101], with a harmonic mean of 33.6.", "The mean plasma frequency is 1.41 eV for the majority spin and 1.22 eV for the minority spin, which add in squares. In these sums the two spins have 0.37 and 0.30 states per eV and atom, with root-mean-square velocities of 2.30 and 2.20 × 10⁵ m/s. With one relaxation time, the current's spin polarisation is 14%, in favour of the majority spin.", "The remaining notes are on the crystal's structure and ground state.", "The magnetic order is undecided, since a rougher run with opposed spins, which are slight within the atomic spheres, ended near or below parallel spins and wasn't followed up. DFT often gives a metal weak moments that the real one lacks, so this one's may not be real."]}, "run_times": {"this_property": ["r²SCAN single point with band energies, 9 runs (11 atoms, 320 k-points, spin-polarised): from 75 s (bands at 80 k-points) to 2.5 min (bands at 554 k-points) on 16 vCPUs (Intel Xeon), summing to 18 min.", "BoltzTraP2, band interpolation and Boltzmann transport, 4 runs (11 atoms): from 4 s (15 bands, 80 irreducible k-points) to 13 s (16 bands, 1,662 irreducible k-points) on 4 vCPUs (Intel Xeon), summing to 26 s.", "Together these used 4.8 vCPU-hours."]}}